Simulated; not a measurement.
{"formula": "Nb2O2(SO4)3", "space_group": "Pna2_1", "property": "point defect", "of": {"defect": "O vacancy", "site": ["O", "4a", 0.1234, 0.6497, 0.2348]}, "method": {"name": "HSE06 supercell at one k-point, with the atoms held where r²SCAN left them after a search in PBEsol, and corrected for its size", "program": "VASP 6.6.1, with our DFT code for the band gap and the permittivities, and pydefect 0.10.1 for the correction", "known_error": "Seven anion vacancies' levels were 0.5 eV from measured ones on average."}, "notes": ["Each charge's spin was chosen at a k-point that splits degenerate levels, and in PBEsol unless another came close there, so a higher one may be the true one.", "In such a compound of Nb, HSE06's gap may be too wide as well as too narrow, and the levels' depths err with it.", "The remaining notes are on the crystal's structure and ground state.", "In a wide-gap oxide of Ti, V, Nb, Ta, Mo or W, the gap in r²SCAN is typically 0 to 15% below the measured edge of absorption, by our tests."], "caution": "Some of these results are doubtful; see the notes after them.", "structure": {"cell": {"a": 9.964, "b": 11.889, "c": 8.686}, "sites": [["Nb", "4a", 0.0646, 0.1242, 0], ["Nb", "4a", 0.1193, 0.6205, 0.0459], ["S", "4a", 0.0542, 0.1392, 0.4323], ["S", "4a", 0.1675, 0.496, 0.6546], ["S", "4a", 0.2413, 0.3562, 0.1101], ["O", "4a", 0.0074, 0.0389, 0.5185], ["O", "4a", 0.0386, 0.7667, 0.9661], ["O", "4a", 0.0533, 0.4615, 0.5463], ["O", "4a", 0.0581, 0.1161, 0.2694], ["O", "4a", 0.0691, 0.1312, 0.8069], ["O", "4a", 0.1141, 0.5739, 0.7689], ["O", "4a", 0.1234, 0.6497, 0.2348], ["O", "4a", 0.1282, 0.8218, 0.5386], ["O", "4a", 0.137, 0.281, 0.0421], ["O", "4a", 0.1869, 0.1733, 0.4917], ["O", "4a", 0.2121, 0.4693, 0.0445], ["O", "4a", 0.2368, 0.3996, 0.7109], ["O", "4a", 0.2425, 0.3546, 0.2736], ["O", "4a", 0.2459, 0.0627, 0.0427]], "relaxed_in": "r²SCAN", "starting_structure": "a measured one from the Crystallography Open Database"}, "values": {"host_band_gap_eV": 4.75, "stable_charges": [2, 1, 0], "transition_levels": [{"charges": "+2/+1", "above_valence_band_eV": 2.27, "below_conduction_band_eV": 2.47}, {"charges": "+1/0", "above_valence_band_eV": 3.51, "below_conduction_band_eV": 1.24}]}, "ground_state": {"method": "r²SCAN", "program": "our DFT code", "energy_above_hull_meV_per_atom": 0, "magnetic_order": "none"}, "notes_on_the_results": {"notes": ["Charges from +2 to −2 were calculated, in a supercell of 76 atoms whose images lie 8.7 Å apart. There, at one mean-value k-point, away from Γ, VASP relaxed twelve defect structures with PBEsol, and then, with r²SCAN, the best at each charge that the defect held. A relaxation stops, often at its first step in the second functional, once it is predicted to gain under 4 meV more in the first or 8 meV in the second, and that gain is counted. One that runs out of steps may have up to 50 meV left. The size correction (after Kumagai and Oba) uses a static permittivity of 5.2 to 10.8 by axis. Of two sites it is on the one that is lowest at a charge of +2, by 2.44 eV in PBEsol. Its other charges were started only there, and on another site its levels may differ. Of the 14 sites that O has, only three were calculated.", "VASP then ran HSE06 on three of the defect's structures and on the perfect cell, with the atoms held. Those are the states that were stable in r²SCAN or might become so, and the hybrid hasn't tested any other charge. The valence-band top is the perfect cell's highest level, moved by r²SCAN's step from its k-point to the true top, and the gap of 4.7 eV is HSE06's by our DFT code.", "As the Fermi level rises through the gap, the defect's charge goes from +2 to +1, then 0. (+2/+1) lies 2.27 eV above the valence-band top and 2.47 eV below the conduction-band bottom. (+1/0) lies 3.51 eV above the valence-band top and 1.24 eV below the conduction-band bottom. No negative state was found to be stable in the gap.", "Counting from the valence-band top, the study from r²SCAN's energies, in the same gap, has (+2/+1) at 2.59 eV; (+1/0) at 3.63 eV.", "At a charge of +2, its nearest Nb (at first 1.68 Å away) moves about 0.7 Å outwards. At a charge of +1, with one unpaired electron and 89% of the atoms' spin on one Nb, its nearest Nb (at first 1.68 Å away) moves about 0.6 Å outwards. At a charge of 0, with two unpaired electrons and 95% of the atoms' spin on one Nb, its nearest Nb (at first 1.68 Å away) moves about 0.55 Å outwards.", "At a charge of +2, HSE06 leaves a force of 1.1 eV/Å, net of any in the perfect cell, on an atom, so that state might gain up to some tenths of an eV by relaxing.", "It didn't settle on every site, so a lower one may have been missed."]}, "run_times": {"this_property": ["Our DFT code, r²SCAN single point (76 atoms, 12 k-points): 90 s on 4 vCPUs (Intel Xeon Platinum 8124M).", "Our DFT code, HSE06 single point with band energies (76 atoms, 4 k-points, bands at 3 k-points): 6.2 min on 32 vCPUs (Intel Xeon).", "Our DFT code, r²SCAN single point with band energies (76 atoms, 24 k-points, bands at 4 k-points): 94 s on 4 vCPUs (Intel Xeon 6975P-C).", "Our DFT code, r²SCAN DFPT Γ-point phonons, permittivity and Born charges with their ground state (76 atoms, 12 k-points, further k-points of its own for the field's response): 11 min on 16 vCPUs (Intel Xeon 6975P-C).", "pydefect, finite-size charge corrections, 15 runs: 2 to 3 s each on 4 vCPUs, summing to 38 s.", "Its runs, timed or not, include those on the perfect crystal, and the semilocal search for the defect's structures."]}}